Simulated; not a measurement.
{"property": "hyperfine couplings of a paramagnetic defect, as ESR and ENDOR would see them", "host": "polar orthorhombic HfO₂", "formula": "HfO2", "defect": "a vacancy of Hf next to a vacancy of O", "symbol": "v_Hf–v_O", "charge": -1, "spin_S": "1/2", "lies_on": "site 1 of O's 2 kinds (3 Hf at a mean 2.10 Å in the crystal)", "method": "Every coupling is calculated by DFT, and not measured, in the plane-wave PAW program VASP 6.6.1 (a patched build), with the tensors as in Szász, Hornos, Marsman and Gali (Phys. Rev. B 88, 075202). Each is under its method's name: the screened hybrid HSE06; DD-PBE0, an unscreened hybrid with a share of 1/ε∞ = 0.212 of exact exchange (with ε∞ from r²SCAN in our DFT code); the meta-GGA r²SCAN; or the GGA PBEsol. With less exact exchange a trapped carrier tends to spread further. The cell has 144 sites, on r²SCAN's lattice from our DFT code, with the Γ point alone, a cutoff of 400 eV and the PAW files Hf_sv and O. The starting structure and the spin came from an earlier search over sites, shapes and spins, in r²SCAN and HSE06 in our DFT code. HSE06 relaxed it at that spin, aiming at forces under 0.05 eV/Å. Each method was then made self-consistent at that one structure and spin, from HSE06's orbitals. The contact term includes VASP's perturbative term for the core's polarisation at O, which VASP finds with a GGA's potential in every method. It leaves out the frozen core's polarisation at Hf. No quadrupole coupling is given for Hf, as the field gradient there depends too much on the PAW file or on spin–orbit coupling. The calculation is scalar-relativistic, with no spin–orbit coupling, and so has no g shift and no orbital term. It has no vibrations either. Nuclear spins, moments and abundances are from EasySpin's table, after Stone (IAEA INDC(NDS)-0658 and 0650).", "lab_check": "For nuclei other than transition-metal guests' own, the method passed its check against 73 measured couplings of 45 centres: HSE06's median error in a coupling's size was 7%, with 65 within 30%. DD-PBE0's was 7%, r²SCAN's 10% and PBEsol's 19%. HSE06's median error in 16 measured quadrupole couplings' sizes was 8%, and 58 of 71 centres had the point group of their source's model. Signs weren't checked, and many of the measured values were read from abstracts or from others' tables. Another 8 measured centres have no finished calculation.", "known_error": "In tests in HSE06 on a few centres, the largest coupling of the atom with the most spin changed by up to 7% in a cell twice as large (5 centres, in SiC, AlN, Si₃N₄ and HfO₂), by up to 3% with a higher cutoff and finer grids (9 centres), and by under 1% when relaxed further (10). In the first two of those tests, weaker couplings changed by up to 11% and 6%. All of those were at the Γ point. For five more centres in smaller cells of InGaZnO₄, In₂O₃ and ZnO, three of them at a mean-value point, the higher cutoff and finer grids changed none by over 4%. In narrower gaps the spin reaches further, and the errors are larger: for Se⁺ in Si, in PBEsol, 512 sites on a mesh changed the nearest Si's coupling by about 20%, and a weaker one by over a factor of two. Each PAW file was tested on a few small radicals or free ions, against all-electron X2C in PySCF in the same functional, with the coupling's operator by our own code. Each isotope below has VASP's error in a for the worst test with s-like spin, and for the worst with pure p or d spin, whose a comes from polarisation alone, where there was such a test. Those errors are percentages of the all-electron HSE06 value, and a positive one lies on the side away from zero. With p or d spin, much of r²SCAN's and PBEsol's difference from HSE06 in a is this error in the core's treatment, so b and the atoms' spins compare the functionals more fairly. The field gradients weren't tested in that way. Quadrupole couplings of B, Zn, Ga, Ge and In may be somewhat off. Searching 61 defects again, with three times the random moves, found a lower state at 7 of their 183 stable charges (4%).", "definitions": "Couplings are for H = S·A·I, with the state's whole spin S, and include the sign of the isotope's magnetic moment. The isotropic part a is the contact term. The axial part b is half of the dipolar principal value of largest size, so an axial tensor has a + 2b along its axis and a − b across it. At g = 2, 28.0 MHz splits a line by 1 mT. Vzz is the electric field gradient's principal value of largest size, and η is |Vxx − Vyy|/|Vzz|. In the methods other than HSE06, b and Vzz are from the principal values whose axes lie nearest to HSE06's. An atom's spin is the net spin, in electrons, of all the space that is nearer to it than to any other atom, so a vacancy's is shared among its neighbours. The parts by angular momentum are those within its PAW sphere, which misses much of a diffuse orbital and can take in some of a neighbour's. Places are in Å from the defect's middle. They and the axes are in the Cartesian frame of the primitive cell below. A small v is a vacancy.", "notes": ["In the search this charge was never the lowest, at any Fermi level in the gap, so it would be seen only out of equilibrium, as after light or irradiation.", "In the search for starts this host's cell held electrons even around isovalent Zr, so a weakly held electron may be partly the host's own."], "structure_in_HSE06": {"in_words": "A 3-fold site of O is empty. A 7-fold site of Hf is empty. The two empty sites are 2.03 Å apart. Of the host's other atoms, these have drawn together: O–Hf from 3.42 to 2.71 Å.", "atoms_as_element_x_y_z_spin": ["O -1.14 2.83 -0.87 0.00", "O 2.13 0.28 -0.48 0.00", "O -1.08 -1.88 1.67 0.00", "Hf 0.17 1.91 -2.33 0.00", "Hf -2.37 1.86 0.48 0.00", "O 1.74 -2.27 1.72 0.01", "O 1.67 -2.41 -1.02 0.00", "O -1.27 -1.97 -1.04 0.00", "O -2.96 0.16 -0.38 0.00", "O -1.55 0.82 2.10 0.02", "O 0.93 0.05 2.87 0.70", "O -1.60 0.84 -2.85 0.00", "O 1.42 2.84 -0.93 0.00", "O 2.19 0.16 4.70 0.28"]}, "spin_on_all_atoms_by_element": {"HSE06": {"Hf": -0.03, "O": 1.03}, "DD-PBE0": {"Hf": -0.03, "O": 1.03}, "r²SCAN": {"Hf": -0.03, "O": 1.03}, "PBEsol": {"Hf": -0.02, "O": 1.02}}, "isotopes": {"¹⁷O": {"I": "5/2", "γ/2π_MHz/T": -5.774, "Q_barn": -0.0256, "natural_abundance_percent": 0.038, "tests_on_radicals": {"with s-like spin": {"all_electron_a_in_HSE06_MHz": -275, "VASP's_error_percent": {"HSE06": 3, "r²SCAN": 15, "PBEsol": 6}}, "with pure p spin": {"all_electron_a_in_HSE06_MHz": -58.8, "VASP's_error_percent": {"HSE06": 5, "r²SCAN": 69, "PBEsol": 19}}, "VASP's_error_in_b_in_HSE06_percent": 2}}, "¹⁷⁷Hf": {"I": "7/2", "γ/2π_MHz/T": 1.728, "Q_barn": 3.37, "natural_abundance_percent": 18.6, "tests_on_radicals": {"with pure d spin": "none", "with s-like spin": {"all_electron_a_in_HSE06_MHz": 511, "VASP's_error_percent": {"HSE06": 10, "r²SCAN": 10, "PBEsol": 12}}, "VASP's_error_in_b_in_HSE06_percent": -7}}}, "about_the_shells": "No symmetry was imposed on the runs. The approximate point group has those of the crystal's operations that keep the nearby atoms within 0.07 Å (0.2 Å in a flexible network, if its bonds match), and the main spins and their couplings within 15%, in HSE06 or on a mesh if one was run. Spins and tensors are averaged over it, since the supercell and its k-point often have less symmetry than the defect. Where they split like nuclei by more than that, the group found is too low. A shell is the nuclei of one element that lie about as far from the defect's middle and whose principal values match within about 5% of the largest, by symmetry or by chance. Its values are their mean, and its place, neighbours and axis are those of one of them. Only the defect's own atoms, those with the most spin and the most strongly coupled are given, and none that lies nearly as close to the defect's image in the next cell. The values are for one frozen structure, whose spin can be gathered on fewer atoms than ESR finds. A real centre that hops or tunnels between like distortions shows their average, and one on another of the host's sites may differ.", "approximate_point_group": "C1", "shells": [{"nucleus": "¹⁷O", "count": 1, "role": "the one with the most spin in HSE06", "place_Å": "0.93 0.05 2.87", "neighbours": "3 Hf at 2.08 to 2.71 Å and 1 O at 2.22 Å", "spin_on_each_atom": {"HSE06": 0.698, "DD-PBE0": 0.682, "r²SCAN": 0.648, "PBEsol": 0.564}, "spin_in_its_sphere_in_HSE06": {"s": 0.01, "p": 0.581}, "isotropic_a_MHz": {"HSE06": -43.9, "DD-PBE0": -39.9, "r²SCAN": -81.4, "PBEsol": -24.0}, "core's_part_of_a_in_HSE06_MHz": 93.8, "axial_b_MHz": {"HSE06": -109, "DD-PBE0": -107, "r²SCAN": -102, "PBEsol": -86.2}, "principal_values_in_HSE06_MHz": [-262, 65.9, 64.1], "axis_of_b_in_HSE06": "0.44 0.27 0.86", "quadrupole_coupling_eQVzz/h_MHz": {"HSE06": -11.3, "DD-PBE0": -11.0, "r²SCAN": -10.3, "PBEsol": -8.39}, "η_in_HSE06": 0.23}, {"nucleus": "¹⁷O", "count": 1, "place_Å": "2.19 0.16 4.70", "from_the_nearest_atom_with_the_most_spin_Å": 2.22, "neighbours": "3 Hf at 2.06 to 2.21 Å and 1 O at 2.22 Å", "spin_on_each_atom": {"HSE06": 0.275, "DD-PBE0": 0.283, "r²SCAN": 0.29, "PBEsol": 0.308}, "spin_in_its_sphere_in_HSE06": {"s": 0.009, "p": 0.238}, "isotropic_a_MHz": {"HSE06": -54.6, "DD-PBE0": -51.7, "r²SCAN": -65.1, "PBEsol": -36.9}, "core's_part_of_a_in_HSE06_MHz": 39.0, "axial_b_MHz": {"HSE06": -45.8, "DD-PBE0": -46.8, "r²SCAN": -47.6, "PBEsol": -48.3}, "principal_values_in_HSE06_MHz": [-146, -8.98, -8.66], "axis_of_b_in_HSE06": "0.59 -0.19 0.78", "quadrupole_coupling_eQVzz/h_MHz": {"HSE06": -3.85, "DD-PBE0": -3.98, "r²SCAN": -4.01, "PBEsol": -4.22}, "η_in_HSE06": 0.21}, {"nucleus": "¹⁷⁷Hf", "count": 1, "place_Å": "2.76 -0.95 2.88", "from_the_nearest_atom_with_the_most_spin_Å": 2.08, "neighbours": "7 O at 2.03 to 2.25 Å", "spin_on_each_atom": {"HSE06": -0.014, "DD-PBE0": -0.013, "r²SCAN": -0.013, "PBEsol": -0.011}, "spin_in_its_sphere_in_HSE06": {"s": -0.001, "p": -0.001, "d": -0.014}, "isotropic_a_MHz": {"HSE06": -22.4, "DD-PBE0": -21.6, "r²SCAN": -21.3, "PBEsol": -17.8}, "axial_b_MHz": {"HSE06": 0.56, "DD-PBE0": 0.53, "r²SCAN": 0.52, "PBEsol": 0.32}, "principal_values_in_HSE06_MHz": [-23.3, -22.6, -21.3], "axis_of_b_in_HSE06": "0.60 0.72 -0.34"}, {"nucleus": "¹⁷⁷Hf", "count": 1, "place_Å": "0.02 1.92 2.98", "from_the_nearest_atom_with_the_most_spin_Å": 2.08, "neighbours": "7 O at 2.08 to 2.23 Å", "spin_on_each_atom": {"HSE06": -0.006, "DD-PBE0": -0.006, "r²SCAN": -0.006, "PBEsol": -0.003}, "spin_in_its_sphere_in_HSE06": {"d": -0.007}, "isotropic_a_MHz": {"HSE06": -17.2, "DD-PBE0": -16.5, "r²SCAN": -17.1, "PBEsol": -13.7}, "axial_b_MHz": {"HSE06": -0.88, "DD-PBE0": -0.84, "r²SCAN": -0.81, "PBEsol": -0.62}, "principal_values_in_HSE06_MHz": [-19.0, -16.9, -15.7], "axis_of_b_in_HSE06": "-0.39 0.84 0.39"}, {"nucleus": "¹⁷O", "count": 1, "place_Å": "-1.55 0.82 2.10", "from_the_nearest_atom_with_the_most_spin_Å": 2.71, "neighbours": "3 Hf at 2.09 to 2.10 Å", "spin_on_each_atom": {"HSE06": 0.019, "DD-PBE0": 0.02, "r²SCAN": 0.024, "PBEsol": 0.029}, "spin_in_its_sphere_in_HSE06": {"s": 0.001, "p": 0.017}, "isotropic_a_MHz": {"HSE06": -5.32, "DD-PBE0": -5.17, "r²SCAN": -6.53, "PBEsol": -4.38}, "core's_part_of_a_in_HSE06_MHz": 2.81, "axial_b_MHz": {"HSE06": -3.6, "DD-PBE0": -3.72, "r²SCAN": -4.39, "PBEsol": -4.78}, "principal_values_in_HSE06_MHz": [-12.5, -1.85, -1.59], "axis_of_b_in_HSE06": "0.92 -0.39 -0.03", "quadrupole_coupling_eQVzz/h_MHz": {"HSE06": 1.39, "DD-PBE0": 1.37, "r²SCAN": 1.33, "PBEsol": 1.24}, "η_in_HSE06": 0.55}, {"nucleus": "¹⁷O", "count": 1, "place_Å": "1.74 -2.27 1.72", "from_the_nearest_atom_with_the_most_spin_Å": 2.72, "neighbours": "3 Hf at 2.03 to 2.14 Å", "spin_on_each_atom": {"HSE06": 0.014, "DD-PBE0": 0.015, "r²SCAN": 0.02, "PBEsol": 0.027}, "spin_in_its_sphere_in_HSE06": {"s": 0.001, "p": 0.014}, "isotropic_a_MHz": {"HSE06": -3.82, "DD-PBE0": -3.68, "r²SCAN": -4.71, "PBEsol": -3.15}, "core's_part_of_a_in_HSE06_MHz": 2.21, "axial_b_MHz": {"HSE06": -2.89, "DD-PBE0": -2.99, "r²SCAN": -3.74, "PBEsol": -4.47}, "principal_values_in_HSE06_MHz": [-9.6, -1.14, -0.73], "axis_of_b_in_HSE06": "-0.27 0.96 0.05", "quadrupole_coupling_eQVzz/h_MHz": {"HSE06": 2.27, "DD-PBE0": 2.23, "r²SCAN": 2.09, "PBEsol": 1.91}, "η_in_HSE06": 0.41}, {"nucleus": "¹⁷⁷Hf", "count": 1, "place_Å": "0.43 -0.83 5.39", "from_the_nearest_atom_with_the_most_spin_Å": 2.71, "neighbours": "8 O at 2.05 to 2.71 Å", "spin_on_each_atom": {"HSE06": -0.008, "DD-PBE0": -0.008, "r²SCAN": -0.007, "PBEsol": -0.006}, "spin_in_its_sphere_in_HSE06": {"p": -0.001, "d": -0.007}, "isotropic_a_MHz": {"HSE06": -8.09, "DD-PBE0": -7.81, "r²SCAN": -7.31, "PBEsol": -6.1}, "axial_b_MHz": {"HSE06": -0.4, "DD-PBE0": -0.38, "r²SCAN": -0.35, "PBEsol": -0.2}, "principal_values_in_HSE06_MHz": [-8.89, -7.99, -7.38], "axis_of_b_in_HSE06": "-0.45 -0.39 0.81"}, {"nucleus": "¹⁷⁷Hf", "count": 1, "place_Å": "3.06 1.87 5.43", "from_the_nearest_atom_with_the_most_spin_Å": 3.79, "neighbours": "7 O at 2.06 to 2.25 Å", "spin_on_each_atom": {"HSE06": 0.003, "DD-PBE0": 0.003, "r²SCAN": 0.003, "PBEsol": 0.004}, "spin_in_its_sphere_in_HSE06": {"d": 0.002}, "isotropic_a_MHz": {"HSE06": -5.57, "DD-PBE0": -5.66, "r²SCAN": -7.33, "PBEsol": -7.57}, "axial_b_MHz": {"HSE06": 1.13, "DD-PBE0": 1.17, "r²SCAN": 1.16, "PBEsol": 1.3}, "principal_values_in_HSE06_MHz": [-6.82, -6.59, -3.3], "axis_of_b_in_HSE06": "0.19 0.94 -0.28"}], "agreement_between_methods": {"about": "Each is against HSE06. The overlap is 1 − Σ|s − s′|/Σ(|s| + |s′|) over all atoms, and is 1 where their spins are the same. The counts and the mean are over the shells above that have a principal value of 5 MHz or more in HSE06, and the mean is of the changes' sizes, in the principal value whose axis lies nearest to that of HSE06's largest. DD-PBE0 has nearly HSE06's share of exact exchange in this host, so their agreement is little test.", "DD-PBE0": {"overlap_of_the_atoms'_spins": 0.99, "shells_with_the_same_sign_of_a": "8 of 8", "same_strongest_shell": true, "mean_change_in_the_largest_principal_value_percent": 2}, "r²SCAN": {"overlap_of_the_atoms'_spins": 0.95, "shells_with_the_same_sign_of_a": "8 of 8", "same_strongest_shell": true, "mean_change_in_the_largest_principal_value_percent": 14}, "PBEsol": {"overlap_of_the_atoms'_spins": 0.87, "shells_with_the_same_sign_of_a": "8 of 8", "same_strongest_shell": true, "mean_change_in_the_largest_principal_value_percent": 21}}, "host_crystal": {"space_group": "Pca2_1", "primitive_cell_Å": ["0.0000 5.0301 0.0000", "0.0000 0.0000 5.0588", "5.2461 0.0000 0.0000"], "supercell_matrix": [[-2, 1, -1], [1, -2, -1], [-1, -2, 1]], "nearest_image_Å": 12.4}, "run_times": ["a rough start in PBEsol or PBEsol+U, an HSE06 relaxation, and the couplings in HSE06 and then in the three other methods, in VASP (142 atoms): 6,334 s on 16 vCPUs (AMD EPYC)."]}